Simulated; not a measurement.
{"property": "core-level binding energies and their shifts (XPS)", "surface": "hydroxylated hexagonal La₂O₃(0001), with 10.0 OH per nm²", "species": "SiCl4 (silicon tetrachloride), after a reaction on the surface. It is split into Cl3Si (bonded to the surface's O) and Cl (bonded to the surface's La). Within the adsorbate 1 Si–Cl bond opened. Within the slab 3 La–O and 1 O–H bonds opened and 2 La–O and 1 O–H bonds formed.", "structure_from": "r²SCAN+rVV10 in our DFT code relaxed it, after a search with a learned potential. That search was for the whole adsorbate and met this product on the way, so other products may lie lower, and the barrier to it wasn't calculated. In that functional it lies at -3.16 eV from the clean slab and the free adsorbate.", "series": ["Core levels of the products of the adsorption of the chlorosilanes on hydroxylated hexagonal La₂O₃(0001), with 10.0 OH per nm², changing the number of Cl", "Core levels of the products of the adsorption of the methylchlorosilanes on hydroxylated hexagonal La₂O₃(0001), with 10.0 OH per nm², changing the number of Cl", "Core levels of the products of the adsorption of the compounds SiX4 on hydroxylated hexagonal La₂O₃(0001), with 10.0 OH per nm², changing the ligands", "Core levels of the products of the adsorption of the compounds MCl4 on hydroxylated hexagonal La₂O₃(0001), with 10.0 OH per nm², changing the central atom M", "Core levels of the products of the adsorption of SiCl4 on hydroxylated crystalline oxides, changing the oxide", "Core levels of the products of the adsorption of SiCl4 on hexagonal La₂O₃(0001), changing how the surface is ended"], "slab": "The slab was cut from the bulk crystal, with 2 layers of five planes, of which the lowest is held. Water was split on it, at places that were sought with the learned potential PET-MAD and ranked in r²SCAN+rVV10. Its top layer is an oxyhydroxide, with one OH in twelve buried. Its back is bare and relaxed. Here its cell has 60 O, 36 La, 12 H, Si and 4 Cl in all, on 1.20 nm², which makes 0.83 of the added species per nm². The ending has many forms. This is the lowest that a search found in this cell, and an adsorbate may bring about a lower one. The clean face is metastable, as a rearranged form of a slab of 108 atoms lies about 0.2 eV lower in r²SCAN+rVV10.", "definition": "A binding energy is the energy that takes one electron out of that atom's core shell, with the other electrons relaxed and the nuclei held, as in the main line of an X-ray photoelectron spectrum (XPS). It counts from the clean face's vacuum level, with the substrate's own lines held where they are on the clean face, as spectra are aligned in practice. A measured spectrum counts from the sample's Fermi level, and so lies several eV lower, so it's the distances between the lines here, the substrate's included, that compare with one. A shift is this line less the other, so that a positive one is a higher binding energy. Its initial-state part is the change in the depth of the shell's Kohn–Sham level without a hole, and its final-state part is the rest, which is negative where the hole is better screened. Satellites, multiplets and vibrations are left out.", "method": "Plane-wave PAW DFT in VASP 6.6.1, in r²SCAN, HSE06 and PBEsol, all on that one structure, with a cutoff of 450 eV, real-space projectors, Gaussian smearing of 0.05 eV, the Γ point, and the Coulomb kernel cut off across the vacuum. The PAW files are O, La, H, Si_GW and Cl_GW. Each energy is the difference of two self-consistent total energies, with and without the hole (ΔSCF). The hole is spherical and has no spin, and the rest of the core is frozen. The runs have no spin. The electron leaves the slab. Our own classical correction turns the thin slab, with a hole in every cell, into a thick solid with one hole. It treats the hole as a charge in a layered dielectric (after Komsa and Pasquarello, Phys. Rev. Lett. 110, 095505, 2013), whose permittivity is the slab's own answer to a field in r²SCAN. With a hole the bands' fillings are held, with few or no empty bands, so VASP's warnings of too few bands and of their order are expected. The energy is minimised until a step gains under 3 meV, or for at most 16 steps (twice, if those still gain over 30), in PBEsol from the ground state's orbitals, and then in each other functional from the last one's. That aims at the state which grows out of the ground state, though where the hole pulls an empty level down, electrons can drift into it. Charges are Bader's, from critic2, and count the hole's own. They're only a rough guide to a shift, since a hole makes its atom's basin swell, and the border between two atoms of one element moves easily. So a species' gain of Bader electrons overstates what the hole draws from the slab, most of all where its atom is bonded to the surface. A bond here is a distance within about 0.4 Å of the sum of two covalent radii.", "scale": "The calculation gives only differences, so each functional is made to match one measured line of each element, which no shift depends on: Si 2p3/2 at 107.1 eV in SiH4 gas (our estimate from the 107.3 eV that Ozaki et al., 2016 give for Si 2p, which we take for the doublet's centre); Cl 2p3/2 at 207.39 eV in HCl gas (as given by Beach, 1985); O 1s at 539.9 eV in H2O gas (as given by Ozaki et al., 2016).", "known_errors": "Our lab check was on OH, water and small molecules on oxides, half of them on TiO₂. r²SCAN missed 14 measured shifts between two lines of one element in one sample by 0.30 eV on average, or 11% of their mean size (HSE06 by 0.31 eV and PBEsol by 0.29 eV), and by 1.1 at most, and had the right sign in 14 of the 14 of 0.2 eV or more. It missed 4 distances between lines of unlike elements by 0.34 eV on average, or 0.16% (HSE06 by 0.26 eV and PBEsol by 0.53 eV), and by 0.5 at most. That met our own marks. It had no case like this one, with such a species on this sort of substrate, so these values' errors may be larger. On the molecules by which we chose the PAW files, r²SCAN's shifts differed on average from those of all-electron PySCF, whose whole core relaxes, by 0.18 eV for Si (7%; 6 molecules; 0.11 eV in the final-state part alone), 0.09 eV for Cl (3%; 7 molecules; 0.03 eV in the final-state part alone) and 0.03 eV for O (2%; 8 molecules; 0.05 eV in the final-state part alone). In tests on a few insulators and semiconductors, a line moved by 0.03 eV on average and 0.16 at most with the holes twice as far apart, at the same coverage (21 holes, in PBEsol); by 0.03 eV on average and 0.10 at most with a thicker slab (9 holes, in PBEsol); by 0.01 eV on average and 0.08 at most with a finer k-mesh (15 holes, in PBEsol); by 0.03 eV on average and 0.13 at most with a cutoff of 600 eV and exact projectors (9 holes, in r²SCAN). Between our thin slabs of one compound, the distance of the substrate's own lines from each other varies by up to about 0.4 eV (0.7 in SrTiO₃). No shift of a surface species from a free molecule was checked against measurements, and such a one also has the error of the face's vacuum level. The lines are for this coverage, and include the field of the species in the other cells. In three PBEsol tests outside metals, a quarter of the coverage moved a line by 0.14 to 0.37 eV, or 14 to 27% of the species' change to the vacuum level. A line also depends on its structure: bonds 0.02 Å shorter moved one molecule's Hf 4f by 0.22 eV.", "not_calculated": "La's line, which charge transfer splits in two.", "substrate": {"about": "Its own lines are of a hole on one atom near the clean slab's middle, which is only 6 Å under its outermost atoms, moved by their initial-state shifts to the mean of that element's atoms there.", "doubt": "The energy of the hole in O was slow to settle, so such a line, and the shifts from it, are less sure.", "binding_energy_eV": {"O 1s": {"r²SCAN": 532.08, "HSE06": 532.0, "PBEsol": 532.34}}, "standard_deviation_of_those_atoms'_levels_in_r²SCAN_eV": {"O": 0.11}, "electronic_permittivity_in_the_slab's_middle_in_r²SCAN": 4.2, "change_of_the_vacuum_level_from_the_clean_face's_in_r²SCAN_eV": 1.56}, "lines": [{"line": "Si 2p3/2", "atom": "Si1", "which_is": "Si in Cl3Si, bonded to 3 Cl, and to O of the surface", "atoms_like_it_with_itself": 1, "bond_lengths_ang": {"Cl": [2.04, 2.05, 2.09], "surface O": [1.57]}, "height_over_the_clean_face's_outermost_heavy_atom_ang": 1.7, "doubt": "Its energy was slow to settle, as La₂O₃'s is without a hole too, and so is a little less sure.", "binding_energy_eV": {"r²SCAN": 106.72, "HSE06": 106.78, "PBEsol": 106.51}, "shifts": [{"from": "free SiCl4's Si bonded to 4 Cl", "eV": {"r²SCAN": -3.48, "HSE06": -3.5, "PBEsol": -3.47}, "initial-state_part_in_r²SCAN_eV": -2.55, "final-state_part_in_r²SCAN_eV": -0.93}], "in_r²SCAN": {"bader_charge_without_and_with_the_hole_e": [2.98, 2.63], "species'_gain_of_bader_electrons_with_the_hole": 0.31, "correction_for_the_hole's_images_already_included_eV": 3.38}}, {"line": "Cl 2p3/2", "atom": "Cl2", "which_is": "Cl, bonded to La of the surface", "atoms_like_it_with_itself": 1, "bond_lengths_ang": {"surface La": [3.06]}, "hydrogen_bonds": ["accepted from O, 2.35 Å from the H", "accepted from O, 2.19 Å from the H", "accepted from O, 2.44 Å from the H", "accepted from O, 2.30 Å from the H"], "height_over_the_clean_face's_outermost_heavy_atom_ang": 1.2, "doubt": "Its energy was slow to settle, as La₂O₃'s is without a hole too, and so is a little less sure.", "binding_energy_eV": {"r²SCAN": 201.06, "HSE06": 201.0, "PBEsol": 201.19}, "shifts": [{"from": "free SiCl4's Cl bonded to Si", "eV": {"r²SCAN": -5.66, "HSE06": -5.72, "PBEsol": -5.5}, "initial-state_part_in_r²SCAN_eV": -4.16, "final-state_part_in_r²SCAN_eV": -1.5}], "in_r²SCAN": {"bader_charge_without_and_with_the_hole_e": [-0.78, 0.01], "species'_gain_of_bader_electrons_with_the_hole": 0.18, "correction_for_the_hole's_images_already_included_eV": 3.21}}, {"line": "Cl 2p3/2", "atom": "Cl3", "which_is": "Cl in Cl3Si, bonded to Si", "atoms_like_it_with_itself": 3, "bond_lengths_ang": {"Si": [2.05]}, "height_over_the_clean_face's_outermost_heavy_atom_ang": 2.6, "doubt": "Its energy was slow to settle, as La₂O₃'s is without a hole too, and so is a little less sure.", "binding_energy_eV": {"r²SCAN": 203.81, "HSE06": 203.79, "PBEsol": 203.78}, "shifts": [{"from": "free SiCl4's Cl bonded to Si", "eV": {"r²SCAN": -2.9, "HSE06": -2.93, "PBEsol": -2.91}, "initial-state_part_in_r²SCAN_eV": -1.86, "final-state_part_in_r²SCAN_eV": -1.04}], "in_r²SCAN": {"bader_charge_without_and_with_the_hole_e": [-0.76, 0.02], "species'_gain_of_bader_electrons_with_the_hole": 0.14, "range_of_the_like_atoms'_initial-state_shifts_from_this_one_eV": [-0.07, 0.07], "correction_for_the_hole's_images_already_included_eV": 3.45}}, {"line": "O 1s", "atom": "O4", "which_is": "surface O bonded to 2 La, and to Si of the species", "atoms_like_it_with_itself": 1, "bond_lengths_ang": {"La": [2.53, 2.54], "species Si": [1.57]}, "height_over_the_clean_face's_outermost_heavy_atom_ang": 0.1, "doubt": "Its energy was slow to settle, as La₂O₃'s is without a hole too, and so is a little less sure.", "binding_energy_eV": {"r²SCAN": 534.27, "HSE06": 534.21, "PBEsol": 534.35}, "shifts": [{"from": "the substrate's own line", "eV": {"r²SCAN": 2.18, "HSE06": 2.2, "PBEsol": 2.01}, "initial-state_part_in_r²SCAN_eV": 1.12, "final-state_part_in_r²SCAN_eV": 1.06}], "in_r²SCAN": {"bader_charge_without_and_with_the_hole_e": [-1.53, -0.89], "correction_for_the_hole's_images_already_included_eV": 3.21}}, {"line": "O 1s", "atom": "O5", "which_is": "surface O bonded to H and 3 La", "atoms_like_it_with_itself": 2, "bond_lengths_ang": {"H": [0.96], "La": [2.48, 2.57, 2.75]}, "height_over_the_clean_face's_outermost_heavy_atom_ang": -0.3, "doubt": "Its energy was slow to settle, as La₂O₃'s is without a hole too, and so is a little less sure.", "binding_energy_eV": {"r²SCAN": 534.18, "HSE06": 534.13, "PBEsol": 534.24}, "shifts": [{"from": "the substrate's own line", "eV": {"r²SCAN": 2.1, "HSE06": 2.12, "PBEsol": 1.9}, "initial-state_part_in_r²SCAN_eV": 0.71, "final-state_part_in_r²SCAN_eV": 1.39}], "in_r²SCAN": {"bader_charge_without_and_with_the_hole_e": [-1.36, -0.81], "range_of_the_like_atoms'_initial-state_shifts_from_this_one_eV": [0.0, 0.2], "correction_for_the_hole's_images_already_included_eV": 3.03}}, {"line": "O 1s", "atom": "O6", "which_is": "surface O bonded to 4 La", "atoms_like_it_with_itself": 1, "bond_lengths_ang": {"La": [2.52, 2.55, 2.57, 2.77]}, "height_over_the_clean_face's_outermost_heavy_atom_ang": -3.4, "doubt": "Its energy was slow to settle, as La₂O₃'s is without a hole too, and so is a little less sure.", "binding_energy_eV": {"r²SCAN": 531.61, "HSE06": 531.5, "PBEsol": 531.86}, "shifts": [{"from": "the substrate's own line", "eV": {"r²SCAN": -0.47, "HSE06": -0.51, "PBEsol": -0.48}, "initial-state_part_in_r²SCAN_eV": -0.27, "final-state_part_in_r²SCAN_eV": -0.2}], "in_r²SCAN": {"bader_charge_without_and_with_the_hole_e": [-1.41, -0.86], "correction_for_the_hole's_images_already_included_eV": 2.83}}], "agreement_of_the_functionals": {"shifts_whose_sign_they_agree_on": 6, "shifts_whose_sign_they_disagree_on": 0, "their_mean_span": "0.12 eV, or 4% of the shifts' mean size"}, "clean_face's_top_atoms'_binding_energies_in_r²SCAN_eV": ["O bonded to H and 2 La, 0.0 Å deep: 534.17", "O bonded to H and 3 La, 0.3 Å deep: 534.66", "O bonded to 4 La, 2.4 Å deep: 532.16", "O bonded to 6 La, 3.3 Å deep: 531.82", "O bonded to 5 La, 3.2 Å deep: 531.90"], "structure": {"about": "In Å, with z along the outward normal. The atoms with lines are numbered, and the rest of the species and the slab's nearest atoms follow.", "cell_ang": [[11.786, 0.0, 0.0], [-5.893, 10.207, 0.0], [0.0, 0.0, 25.0]], "atoms": ["Si1 0.00 0.00 0.00", "Cl2 0.00 -3.62 -0.51", "Cl3 1.69 -0.71 0.90", "O4 0.03 -0.20 -1.56", "O5 0.25 5.43 -1.95", "O6 1.82 -4.42 -5.14", "Cl -1.67 -0.76 0.88", "Cl -0.05 2.02 0.54", "H 0.76 5.35 -1.14", "H 0.22 -5.41 -1.74", "H 3.94 5.57 -1.19", "H 1.75 -2.58 -1.67", "H -1.75 -2.39 -1.69", "H -1.84 2.00 -1.15", "La -0.11 3.43 -3.38", "La 1.99 -2.32 -6.52", "La -1.62 0.01 -3.46", "H -2.13 4.62 -1.66", "La 2.01 0.01 -3.14", "La 0.06 -5.65 -6.53", "La 2.08 6.43 -3.45", "La 0.03 -3.47 -3.56", "H 1.95 2.38 -1.07", "La -1.64 6.96 -3.23", "La 3.92 -5.62 -6.50", "H 0.43 8.18 -1.65", "O -2.39 4.75 -2.58", "O 0.54 8.17 -2.61", "O 0.06 -3.39 -7.30", "O -0.27 5.86 -4.87", "O 0.30 1.26 -4.16", "O 0.21 -5.71 -2.67"]}, "run_times": ["the ground state of a slab in VASP, in PBEsol and then r²SCAN and then HSE06, with its answer to a field (113 atoms): 5,177 s on 16 vCPUs (AMD EPYC).", "a core hole of a slab in VASP, in PBEsol and then r²SCAN and then HSE06, 6 runs (113 atoms): 1,793 to 2,402 s each on 16 vCPUs (AMD EPYC, Intel Xeon)."]}